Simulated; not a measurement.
{"formula": "Y7Ni2Te2", "space_group": "Imm2", "property": "magnetic moments under pressure", "method": {"name": "r²SCAN, from cells of slightly less and more volume with the shape and atoms relaxed, at 0 K", "program": "dft", "known_error": "In our tests of r²SCAN on three strongly magnetic metals, the net moment's fall with pressure was within 12% of the measured one in two of them, but three times too small in YFe₂, and in 29 crystals whose d ln m/d ln V was 1 or more, another meta-GGA found no magnetic order in half, and typically differed by a factor of two in the rest."}, "notes": ["The values leave out spin–orbit coupling."], "caution": "The crystal's structure or ground state is in some doubt; see the notes after the results.", "values": {"log_moment_slope_with_log_volume": 1.32, "hydrostatic_bulk_modulus_GPa": 61.5}, "structure": {"cell": {"a": 3.87, "b": 15.625, "c": 9.706}, "sites": [["Y", "2a", 0, 0, 0], ["Y", "4d", 0, 0.1305, 0.416], ["Y", "4d", 0, 0.3134, 0.6157], ["Y", "4d", 0, 0.3549, 0.2711], ["Ni", "4d", 0, 0.2394, 0.9245], ["Te", "2a", 0, 0, 0.6633], ["Te", "2b", 0, 0.5, 0.7607]], "relaxed_in": "r²SCAN", "starting_structure": "a calculated one, made by putting other elements into a structure from the Materials Project or the Crystallography Open Database and relaxing it with the learned potential PET-OMat"}, "ground_state": {"method": "r²SCAN", "program": "dft", "energy_above_hull_meV_per_atom": 0, "magnetic_order": "ferromagnetic", "kind_of_order_is_decided_in_this_method": false}, "notes_on_the_results": {"notes": ["With 2% less and more volume (steps of 0.02 in ln V), and the shape and atoms relaxed, in the same magnetic order, the pressure changes by +1.28 and −1.18 GPa, which is a bulk modulus of 61.5 GPa. Each 1% of volume changes a by 0.30%, b by 0.28% and c by 0.41%.", "The integral of the spin density's size, which is 0.14 μB per atom, changes by −2.88% when squeezed and by +2.42% when stretched, so d ln m/d ln V is 1.32. The net moment changes by −0.008 and +0.006 μB per formula unit.", "The remaining notes are on the crystal's structure and ground state.", "The magnetic order is undecided, since the lowest states are too close to rank with confidence. DFT often gives a metal weak moments that the real one lacks, so this one's may not be real."]}, "run_times": {"this_property": ["r²SCAN relaxation in a fixed cell, 8 runs (11 atoms, 320 k-points, spin-polarised): from 88 s (2 steps) to 3.2 min (3 steps) on 16 vCPUs (AMD EPYC), summing to 18 min."]}}